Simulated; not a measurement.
{"step": "Hf(CH3)(NH3)Cp2* → Hf(NH3)Cp2* + CH3*", "abbreviations": {"Cp": "cyclopentadienyl, C5H5"}, "face": "HfN(100)", "about": "Part of a network of reactions for the thermal atomic layer deposition of HfN on itself. The slab was cut from the crystal at rev-vdW-DF2's lattice (a = 4.529 Å), and is 6.9 Å thick, with its lowest 50% of atoms held and Hf and N outermost. In rev-vdW-DF2 it had the lowest surface energy of 6 endings with the film's own formula, of 6 low-index faces that aren't polar, each in its smallest cell. In rev-vdW-DF2's tests of this slab with Cl, CO and an adatom, a finer k-mesh than the energies' moved an energy of adsorption by up to 0.02 eV (1.1%), a wider cell (where the site was the same) by 0.01 eV (0.6%), and more held layers by 0.07 eV (3.0%), where the percentages are of those energies' mean size. Its low work function can bring the program's warning of density in the vacuum, but 7.5 Å more vacuum moved the energies of NH₃, NH₂ and Br by at most 0.001 eV (0.1% of their binding). Vibrations are taken on a rigid slab, so by the reduced mass the stretch of a bond to one of its N, other than H's, can be a quarter or more too low.", "method": "Plane-wave PAW DFT in our DFT code. rev-vdW-DF2 made the structures and vibrations, from starts that learned potentials proposed, and r²SCAN+rVV10, optB88-vdW and RPBE are single points on those structures. optB88-vdW is close kin to rev-vdW-DF2, so their agreement shows little, and RPBE has no dispersion, so it binds large fragments too weakly. A star marks what is adsorbed. Each fragment is alone in its cell on a clean face, where a film that grows is crowded and rough. Energies are electronic, with no zero-point energy unless they say so. The slab is Hf60N60, with its lowest 60 atoms held, in a cell of 1.54 nm² by 27.5 Å, with a dipole correction. Its k-mesh is 2×2 shifted for structures and 3×3 shifted for energies, which are extrapolated from a Gaussian smearing of 0.2 eV. Each energy had a search for lower electronic states. rev-vdW-DF2's also tested for a magnet, and the other methods have spin only where it found one. Wavenumbers are with the slab held still, so by the reduced mass the stretch of a bond to one of its atoms is too low, by up to about half where that atom is much the lighter. Reactants and products are each at their lowest found, and apart, from runs that aren't among those timed here. Atoms count as bonded within 1.22 times the sum of their covalent radii plus 0.1 Å, and hollows of different stacking aren't told apart.", "search": "The learned potential PET-MAD began 36 scans and 80 guesses with the bonds half made, and refined the lowest, which it also tried at 24 other places. Another learned potential climbed from 32 copies of the lowest tops. DFT tried 4 of the lowest paths, and a lower one may exist. Moves between sites and conformers are taken to be faster than the step. One calculator jumped between all these structures, which is the likely cause of any warning on its trajectory's energy.", "known_errors": ["Against 15 barriers of small molecules on Ru, Rh, Ir and NiAl, derived from measurements (three are those of functionals that match molecular beams, one of them RPBE), the mean absolute error was 0.41 eV (46% of the mean size) in rev-vdW-DF2, 0.50 (55%) in r²SCAN+rVV10, 0.35 (39%) in optB88-vdW and 0.16 (18%) in RPBE. On average rev-vdW-DF2 put the 7 from the gas 0.56 eV (77%) too low, the 5 splittings on the surface 0.29 eV (31%) too low and the 3 recombinations 0.28 eV (22%) too high. In rev-vdW-DF2, 29 differences between them of over 0.2 eV (0.87 on average) were 58% off, and 86% had the right sign. So rev-vdW-DF2 missed our pass mark (0.2 eV and 25%, with differences under 50% off and 85% right in sign). RPBE met it. Trends between faces are barely tested. No measured case had a halogen, a precursor or a large ligand, or was on Mo or a silicide.", "In all 26 whole reactions that were checked against tabulated enthalpies (of metal halides, carbonyls and RuO₄), all four methods put the way from the gaseous precursor to the film too far uphill, by a mean 1.6 to 1.9 eV a molecule (47% to 57% of the mean size). Their spread doesn't show this error, and how it's shared among the steps is unknown.", "A random 162 steps were searched again on PET-MAD alone, about three times as hard and from another seed. In rev-vdW-DF2 its top was over 0.1 eV lower (about 14% of a typical barrier) in 24, and that much higher in 11. Only 10 of the lower ones were converged saddles that lead to the products, and those were at most 0.5 eV lower.", "As a test of the program alone, VASP made r²SCAN+rVV10 single points on the same structures for 1099 steps of smaller fragments without spin. Its barriers differed from our DFT code's by a mean 0.004 eV (0.6% of their mean size), and by at most 0.03."], "outcome": "On the lowest proposed path DFT couldn't converge this step's saddle, so the barrier is only an estimate, which may be too high or too low. The top is no stationary point: DFT relaxed it with its reacting coordinates held where PET-MAD's path was highest, and with springs on any other bond within the adsorbate that was about to part. ", "reaction_energy_eV": {"r²SCAN+rVV10": -1.61, "optB88-vdW": -1.21, "RPBE": -0.28, "signs": "agree"}, "in_rev-vdW-DF2": {"apart": {"Hf(CH3)(NH3)Cp2*": "C to 1 Hf (×3)", "Hf(NH3)Cp2*": "Hf to 4 Hf and 1 N; C to 1 Hf (×3); H to 1 Hf; C to 2 Hf (×3)", "CH3*": "C to 1 Hf"}, "at_the_top": {"bonds_to_the_slab_Å": {"C2–Hf(s)": [2.34], "C14–Hf(s)": [2.37]}, "own_bonds_Å": {"Hf1–C6": 2.36, "Hf1–C8": 2.47, "C6–C8": 1.43, "Hf1–C10": 2.48, "C8–C10": 1.41, "Hf1–C12": 2.35, "C10–C12": 1.43, "Hf1–C14": 2.34, "C6–C14": 1.49, "C12–C14": 1.49, "Hf1–H15": 2.01, "C14–H15": 1.25, "Hf1–C16": 2.42, "Hf1–C18": 2.39, "C16–C18": 1.43, "Hf1–C20": 2.44, "C18–C20": 1.44, "Hf1–C22": 2.52, "C20–C22": 1.43, "Hf1–C24": 2.5, "C16–C24": 1.43, "C22–C24": 1.41, "Hf1–N26": 2.36}, "bader_charge_e": -0.73, "bader_charges_e": {"Hf1": 1.77, "C2": -0.45, "C6": -0.23, "C8": -0.15, "C10": -0.16, "C12": -0.27, "C14": -0.4, "C16": -0.17, "C18": -0.17, "C20": -0.19, "C22": -0.14, "C24": -0.16, "N26": -1.09}, "work_function_eV": {"clean": 2.87, "with_it": 2.06}, "d_band_centre_of_the_bonded_atoms_when_clean_eV": 1.44, "largest_move_of_a_slab_atom_Å": 0.2, "wavenumbers_cm-1": "10i 24 46 48 54 74 86 108 116 124 140 153 158 188 241 269 289 293 311 317 338 381 390 531 546 559 569 593 596 597 620 718 727 739 746 757 777 795 811 817 829 841 846 869 887 953 975 985 991 1013 1038 1046 1049 1054 1064 1097 1158 1182 1230 1239 1318 1329 1333 1353 1369 1374 1406 1408 1413 1580 1604 1829 2600 2902 2952 3075 3101 3106 3109 3115 3127 3134 3146 3158 3311 3412 3460"}}, "notes": ["Whatever has over nine atoms other than H is in a wider cell than the rest. Each energy is taken against its own cell's clean slab."], "run_times": ["a search for a fragment's poses with the learned potential PET-MAD (149 atoms): 1,833 s on 16 vCPUs (Intel Xeon).", "a search for a step's saddles with the learned potential PET-MAD (149 atoms): 4,941 s on 16 vCPUs (Intel Xeon).", "rev-vdW-DF2 search for a saddle and its ends in our DFT code, with the learned potential PET-MAD choosing the steps, 2 runs (149 atoms): 1,406 to 17,127 s each on 16 vCPUs (AMD EPYC, Intel Xeon).", "rev-vdW-DF2 relaxation of a slab in our DFT code (120 atoms): 125 s on 16 vCPUs (AMD EPYC).", "a run of our DFT code that needed more memory, 2 runs (120 to 149 atoms): 345 to 353 s each on 16 vCPUs (AMD EPYC).", "rev-vdW-DF2 single point on a slab in our DFT code, with a search for lower electronic states, 2 runs (120 to 149 atoms): 979 to 1,102 s each on 32 vCPUs (Intel Xeon).", "r²SCAN+rVV10 single point on a slab in our DFT code, with a search for lower electronic states, 2 runs (120 to 149 atoms): 731 to 994 s each on 16 vCPUs (AMD EPYC, Intel Xeon).", "optB88-vdW single point on a slab in our DFT code, with a search for lower electronic states, 2 runs (120 to 149 atoms): 269 to 323 s each on 16 vCPUs (AMD EPYC, Intel Xeon).", "RPBE single point on a slab in our DFT code, with a search for lower electronic states, 2 runs (120 to 149 atoms): 226 to 319 s each on 16 vCPUs (AMD EPYC, Intel Xeon).", "rev-vdW-DF2 single point on a slab in our DFT code, with a search for lower electronic states (120 atoms): 122 s on 16 vCPUs (AMD EPYC).", "searches for saddles and their ends with a learned potential, and not DFT (149 atoms): 46 s on one shared H100.", "rev-vdW-DF2 force constants of an adsorbate by finite differences in our DFT code, 5 runs (149 atoms): 1,707 to 3,304 s each on 16 vCPUs (AMD EPYC, Intel Xeon)."]}